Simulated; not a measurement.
{"formula": "CaSeO4·2H2O", "space_group": "C2/c", "property": "phonon spectrum", "method": {"name": "harmonic phonons by finite displacements in r²SCAN+rVV10", "program": "The DFT code for the forces and phonopy 4.13 for the interpolation, with our own scripts for the force constants and sums", "known_error": "In our tests of r²SCAN on insulators without moments, the highest optical frequency at Γ, without any longitudinal shift, was typically 1.3% from the measured one (91 crystals) and the entropy at 298 K 1.2% (62), with nine in ten within about 6 and 4%, but one soft polar mode was 30% too low."}, "notes": ["The force constants are from frozen waves at 6 distinct wavevectors, on a superlattice that is at least 11 Å across.", "The LO–TO splitting is from Born charges and ε∞ found by perturbation theory with r²SCAN.", "The optical frequencies at Γ are without the shift of the longitudinal modes.", "The sums over the modes are given whether or not the crystal survives to each temperature, and leave out anharmonicity and thermal expansion.", "An instability between the calculated wavevectors could be missed, as could a weak one to a uniform strain.", "The Debye temperature is that of a Debye spectrum with the same mean frequency, and can lie far from the usual one, which rests on the sound waves.", "The dispersion's lines are in the reciprocal axes of the conventional cell, and run from Γ up to the wave that doubles the primitive cell. A point with * is interpolated, which is least sure for the lowest branches, and can make a real mode imaginary. At ζ = 0 the longitudinal modes have their shift for that direction.", "Wavevectors q are in the reciprocal axes of the conventional cell. After ≡ comes the shortest equivalent one.", "The remaining notes are on the crystal's structure and ground state.", "The gap in r²SCAN+rVV10 is typically 20 to 30% too narrow, by our tests."], "caution": "Some of these results are doubtful; see the notes after them.", "structure": {"cell": {"a": 6.472, "b": 15.383, "c": 5.78, "beta": 116.8}, "sites": [["Ca", "4e", 0, 0.1678, 0.25], ["H", "8f", 0.2447, 0.0038, 0.574], ["H", "8f", 0.2443, 0.4154, 0.2575], ["Se", "4e", 0, 0.6707, 0.25], ["O", "8f", 0.1, 0.2691, 0.5884], ["O", "8f", 0.2227, 0.0666, 0.567], ["O", "8f", 0.2253, 0.3882, 0.9417]], "relaxed_in": "r²SCAN+rVV10", "starting_structure": "a calculated one from the Materials Project"}, "values": {"has_imaginary_modes": false, "highest_frequency_cm-1": 3642, "optical_frequencies_at_gamma_cm-1": [79, 80, 95, 103, 110, 111, 112, 116, 125, 146, 152, 159, 166, 174, 182, 185, 197, 201, 212, 213, 223, 235, 241, 304, 308, 330, 332, 352, 353, 373, 380, 395, 395, 415, 421, 455, 478, 496, 552, 559, 571, 593, 609, 619, 624, 655, 659, 687, 734, 843, 854, 856, 858, 887, 890, 904, 905, 1630, 1637, 1700, 1705, 3478, 3484, 3494, 3504, 3515, 3522, 3546, 3576], "highest_longitudinal_frequency_at_gamma_cm-1": 3642, "frequencies_at_zone_boundary_cm-1": {"q = (1, 0, 0) ≡ (0, 1, 0)": [28, 34, 75, 81, 97, 98, 100, 114, 116, 123, 128, 133, 142, 143, 149, 163, 165, 177, 183, 190, 206, 213, 215, 220, 234, 239, 288, 327, 340, 342, 346, 348, 384, 387, 399, 407, 410, 424, 456, 468, 500, 552, 559, 572, 594, 609, 623, 624, 654, 662, 695, 735, 851, 851, 856, 864, 889, 907, 908, 928, 1629, 1637, 1701, 1707, 3478, 3485, 3495, 3504, 3515, 3523, 3545, 3641], "q = (1, 0, 1/2) ≡ (0, 1, 1/2)": [52, 52, 78, 78, 105, 105, 115, 115, 124, 124, 130, 130, 149, 149, 154, 154, 185, 185, 188, 188, 204, 204, 211, 211, 228, 228, 307, 307, 336, 336, 350, 350, 375, 375, 404, 404, 418, 418, 467, 467, 515, 515, 562, 562, 610, 610, 628, 628, 648, 648, 718, 718, 842, 842, 869, 869, 887, 887, 918, 918, 1666, 1666, 1679, 1679, 3489, 3489, 3497, 3497, 3534, 3534, 3563, 3563], "q = (1/2, 1/2, 0)": [61, 70, 76, 77, 83, 86, 105, 105, 118, 120, 132, 134, 138, 139, 149, 174, 181, 191, 193, 201, 207, 210, 220, 232, 240, 251, 302, 313, 331, 335, 350, 359, 372, 374, 393, 393, 402, 404, 482, 483, 488, 574, 581, 586, 593, 619, 632, 648, 656, 670, 681, 698, 844, 846, 861, 878, 884, 884, 915, 932, 1630, 1637, 1696, 1709, 3478, 3485, 3499, 3502, 3516, 3523, 3550, 3575], "q = (1/2, 1/2, 1/2)": [69, 81, 81, 89, 101, 106, 111, 112, 116, 121, 130, 137, 150, 154, 160, 173, 181, 187, 196, 197, 204, 204, 218, 225, 225, 237, 294, 313, 344, 346, 350, 355, 370, 378, 389, 400, 403, 407, 462, 484, 533, 534, 585, 586, 603, 605, 631, 637, 658, 659, 696, 699, 845, 849, 858, 859, 878, 885, 898, 952, 1671, 1672, 1672, 1673, 3486, 3487, 3498, 3500, 3534, 3534, 3553, 3561], "q = (0, 0, 1/2)": [74, 74, 83, 83, 103, 103, 109, 109, 120, 120, 128, 128, 151, 151, 161, 161, 175, 175, 195, 195, 202, 202, 214, 214, 221, 221, 306, 306, 337, 337, 359, 359, 372, 372, 406, 406, 420, 420, 468, 468, 515, 515, 562, 562, 611, 611, 626, 626, 648, 648, 719, 719, 842, 842, 876, 876, 883, 883, 917, 917, 1666, 1666, 1678, 1678, 3489, 3489, 3498, 3498, 3534, 3534, 3560, 3560]}, "dispersion_cm-1": {"(ζ, 0, 0)": {"ζ = 0": [0, 0, 0, 79, 80, 95, 103, 110, 112, 116, 124, 125, 146, 152, 164, 166, 174, 182, 185, 198, 201, 213, 214, 235, 241, 262, 304, 308, 330, 336, 352, 353, 373, 390, 395, 395, 415, 421, 455, 478, 538, 552, 559, 593, 609, 614, 619, 624, 655, 659, 687, 734, 843, 854, 856, 867, 887, 904, 905, 929, 1631, 1637, 1700, 1705, 3478, 3484, 3499, 3504, 3518, 3522, 3546, 3576], "ζ = 1/2*": [65, 66, 75, 82, 85, 86, 97, 109, 118, 121, 133, 133, 137, 137, 153, 169, 186, 190, 193, 199, 206, 210, 220, 233, 240, 251, 302, 313, 330, 335, 349, 359, 371, 376, 393, 393, 403, 404, 482, 483, 488, 574, 581, 586, 593, 618, 632, 648, 656, 673, 678, 698, 844, 847, 861, 879, 880, 887, 915, 931, 1630, 1637, 1696, 1709, 3478, 3485, 3499, 3502, 3516, 3523, 3549, 3575], "ζ = 1": [28, 34, 75, 81, 97, 98, 100, 114, 116, 123, 128, 133, 142, 143, 149, 163, 165, 177, 183, 190, 206, 213, 215, 220, 234, 239, 288, 327, 340, 342, 346, 348, 384, 387, 399, 407, 410, 424, 456, 468, 500, 552, 559, 572, 594, 609, 623, 624, 654, 662, 695, 735, 851, 851, 856, 864, 889, 907, 908, 928, 1629, 1637, 1701, 1707, 3478, 3485, 3495, 3504, 3515, 3523, 3545, 3641]}, "(0, ζ, 0)": {"ζ = 0": [0, 0, 0, 79, 80, 95, 103, 110, 111, 112, 117, 125, 146, 152, 159, 166, 175, 182, 197, 197, 201, 212, 213, 223, 241, 251, 304, 310, 330, 332, 352, 353, 380, 395, 395, 395, 421, 421, 455, 478, 496, 552, 559, 571, 593, 609, 624, 628, 655, 659, 697, 734, 852, 854, 856, 858, 890, 904, 905, 930, 1630, 1637, 1700, 1707, 3478, 3485, 3494, 3504, 3515, 3522, 3546, 3642], "ζ = 1/2*": [19, 23, 56, 78, 82, 98, 106, 113, 114, 118, 119, 126, 144, 149, 159, 161, 169, 183, 188, 195, 204, 211, 213, 221, 238, 246, 294, 318, 337, 337, 349, 351, 382, 390, 397, 401, 415, 423, 455, 473, 498, 552, 559, 571, 594, 609, 623, 626, 654, 661, 696, 735, 851, 852, 855, 862, 889, 906, 906, 929, 1630, 1637, 1700, 1707, 3478, 3485, 3494, 3504, 3515, 3522, 3546, 3642], "ζ = 1": [28, 34, 75, 81, 97, 98, 100, 114, 116, 123, 128, 133, 142, 143, 149, 163, 165, 177, 183, 190, 206, 213, 215, 220, 234, 239, 288, 327, 340, 342, 346, 348, 384, 387, 399, 407, 410, 424, 456, 468, 500, 552, 559, 572, 594, 609, 623, 624, 654, 662, 695, 735, 851, 851, 856, 864, 889, 907, 908, 928, 1629, 1637, 1701, 1707, 3478, 3485, 3495, 3504, 3515, 3523, 3545, 3641]}, "(0, 0, ζ)": {"ζ = 0": [0, 0, 0, 80, 80, 95, 103, 110, 111, 112, 116, 125, 146, 152, 162, 166, 174, 182, 185, 201, 206, 213, 216, 235, 237, 241, 304, 308, 330, 336, 352, 353, 373, 395, 395, 414, 415, 421, 455, 478, 499, 552, 559, 572, 593, 609, 619, 624, 659, 661, 687, 734, 843, 854, 856, 885, 887, 904, 905, 912, 1636, 1637, 1700, 1705, 3478, 3484, 3504, 3514, 3522, 3542, 3546, 3576], "ζ = 1/4*": [38, 43, 71, 84, 93, 97, 105, 110, 116, 116, 128, 130, 144, 146, 153, 166, 179, 181, 190, 192, 207, 211, 217, 219, 226, 236, 304, 307, 336, 337, 347, 358, 370, 390, 408, 409, 413, 418, 461, 476, 503, 533, 562, 567, 602, 611, 616, 638, 645, 658, 696, 733, 841, 849, 863, 884, 885, 890, 909, 920, 1643, 1651, 1689, 1699, 3483, 3486, 3496, 3514, 3523, 3541, 3548, 3573], "ζ = 1/2": [74, 74, 83, 83, 103, 103, 109, 109, 120, 120, 128, 128, 151, 151, 161, 161, 175, 175, 195, 195, 202, 202, 214, 214, 221, 221, 306, 306, 337, 337, 359, 359, 372, 372, 406, 406, 420, 420, 468, 468, 515, 515, 562, 562, 611, 611, 626, 626, 648, 648, 719, 719, 842, 842, 876, 876, 883, 883, 917, 917, 1666, 1666, 1678, 1678, 3489, 3489, 3498, 3498, 3534, 3534, 3560, 3560]}}, "density_of_states": {"bin_width_cm-1": 200, "percent_of_modes": [28, 21, 13, 10, 11, 0, 0, 0, 6, 0, 0, 0, 0, 0, 0, 0, 0, 11, 0]}, "mean_frequency_cm-1": 812, "mean_frequency_by_element_cm-1": {"Ca": 212, "H": 1670, "Se": 338, "O": 419}, "debye_temperature_of_the_mean_frequency_K": 1557, "widest_gap_cm-1": 1769, "branch_groups": [{"branches": 26, "range_cm-1": [0, 272], "kinetic_energy_percent": {"O": 65, "Ca": 18, "Se": 13}}, {"branches": 12, "range_cm-1": [288, 427], "kinetic_energy_percent": {"O": 79}}, {"branches": 14, "range_cm-1": [455, 735], "kinetic_energy_percent": {"H": 80, "O": 16}}, {"branches": 8, "range_cm-1": [840, 952], "kinetic_energy_percent": {"O": 84, "Se": 15}}, {"branches": 4, "range_cm-1": [1629, 1709], "kinetic_energy_percent": {"H": 94}}, {"branches": 8, "range_cm-1": [3478, 3642], "kinetic_energy_percent": {"H": 94}}], "zero_point_energy_meV_per_atom": 151.0, "vibrational_free_energy_meV_per_atom": {"50 K": 151, "100 K": 149, "200 K": 141, "298 K": 127, "600 K": 54, "1000 K": -88}, "vibrational_entropy_J_per_K_mol_atoms": {"50 K": 1.4, "100 K": 4.7, "200 K": 11.2, "298 K": 16.7, "600 K": 28.8, "1000 K": 39.2}, "isochoric_heat_capacity_J_per_K_mol_atoms": {"50 K": 2.9, "100 K": 6.9, "200 K": 12.0, "298 K": 15.1, "600 K": 19.3, "1000 K": 21.4}, "isochoric_specific_heat_at_298_K_J_per_g_K": 0.829, "mean_on_site_force_constant_N_per_m": {"Ca": 130, "H": 268, "Se": 975, "O": 366}, "rms_displacement_along_one_axis_at_298_K_Å": {"Ca": 0.106, "H": 0.192, "Se": 0.097, "O": 0.137}, "rms_displacement_along_one_axis_at_0_K_Å": {"Ca": 0.051, "H": 0.146, "Se": 0.039, "O": 0.071}, "rms_displacement_by_axis_at_298_K_Å": {"Ca": {"a": 0.098, "b": 0.108, "c": 0.107}, "H": {"a": 0.227, "b": 0.17, "c": 0.181}, "Se": {"a": 0.086, "b": 0.099, "c": 0.094}, "O": {"a": 0.144, "b": 0.134, "c": 0.134}}}, "measured": ["Measured: standard entropy 53 cal/(mol K) for CaSeO4(H2O)2 (298 K).", "Measured: standard entropy 18.5 J/(K·mol of atoms) (298 K)."], "ground_state": {"method": "r²SCAN+rVV10", "program": "dft", "energy_above_hull_meV_per_atom": 3, "magnetic_order": "none"}, "notes_on_the_results": {"notes": ["The zone's boundary is listed only where a wave doubles the cell. The softest mode there has 44% of its kinetic energy on O, 37% on Se and 18% on Ca, and moves the atoms mostly along a.", "The displacements are rough, since they rest on long waves that slide layers, chains or molecules past one another."]}, "run_times": {"this_property": ["r²SCAN+rVV10 single point (24 atoms, 48 k-points): 17 s on 4 vCPUs (AMD EPYC).", "r²SCAN+rVV10 single point, 167 runs: from 5 s (24 atoms, 48 k-points) to 21 s (48 atoms, 24 k-points) on 16 vCPUs, summing to 33 min.", "r²SCAN DFPT permittivity and Born charges with their ground state (24 atoms, 40 k-points, further k-points of its own for the field's response): 15 s on 16 vCPUs (AMD EPYC).", "phonopy, phonon spectrum and thermal properties from given force constants (24 atoms): 16 s on 4 vCPUs (AMD EPYC).", "phonopy, phonon density of states from given force constants (24 atoms): 7 s on 4 vCPUs (AMD EPYC).", "phonopy, phonon dispersion from given force constants (24 atoms): 2 s on 4 vCPUs (AMD EPYC).", "Together these used 8.8 vCPU-hours."]}}